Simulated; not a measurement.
{"formula": "AgMg4(AsO4)3", "space_group": "I-42d", "property": "relaxed structure and formation energy", "method": {"name": "r²SCAN", "program": "dft", "known_error": "On oxides and halides in our tests, it missed measured formation enthalpies by 0.07 eV per atom and volumes by 1% on average. Its competing phases and elements may have used any of our builds. Put on one zero, their energies agreed within 0.13 meV per atom in nine of ten, but about one magnetic run in fifty ended in another state."}, "notes": ["A learned potential took the relaxation's first steps, and DFT finished it. No distortion of lower symmetry was looked for, except any that an order of spins or orbitals brings, so the crystal may be unstable against one.", "The hull is built from a list of measured and predicted phases of these elements, in the same method. Most of those were relaxed by a learned potential and then loosely by DFT, which in a few left the potential's cell as it was.", "In our tests the cohesive energies of 22 transition metals missed by 0.4 eV per atom on average, and a compound carries its elements' errors in proportion.", "A label such as Mg1 counts that element's sites, in the structure's order.", "The formation energy is relative to fcc Ag, hcp Mg, black As (not its usual form) and O₂ molecules.", "Our list of phases has no other structure of this formula, so none was compared.", "r²SCAN puts Cu's and Ag's filled d levels too high, so such a compound's gap is typically 0.8 to 1.5 eV too narrow, and can close."], "values": {"formation_energy_eV_per_atom": -2.047, "energy_above_hull_meV_per_atom": 0, "cohesive_energy_eV_per_atom": 4.67, "band_gap_eV": 2.62, "gap_is_direct": false, "least_direct_gap_eV": 2.74, "density_g_per_cm3": 4.57, "volume_Å3_per_atom": 11.29, "magnetic_order": "none", "dimensions_of_bonding": 3, "is_polar": false, "nearest_neighbours_Å": {"As–O": 1.69, "Mg–O": 2.03, "Ag–O": 2.38}, "neighbours": {"Ag": "8 O (4 at 2.38 and 4 at 2.77 Å)", "Mg1 and Mg2": "6 O at 2.03 to 2.17 Å [MgO₆ octahedron, angles 74 to 106°]", "As1 and As2": "4 O at 1.69 to 1.71 Å [AsO₄ tetrahedron, angles 98 to 120°]", "O1": "1 As at 1.71 Å, 2 Mg at 2.09 and 2.15 Å and 1 Ag at 2.38 Å", "O2": "1 As at 1.69 Å, 2 Mg at 2.09 and 2.17 Å and 1 Ag at 2.77 Å", "O3": "1 As at 1.69 Å and 2 Mg at 2.03 and 2.09 Å"}, "shortest_distances_of_other_pairs_Å": {"Mg–Mg": 3.12, "Ag–Mg": 3.43}, "lowest_mixture_of_other_formulas": [{"formula": "Mg3(AsO4)2", "space_group": "I-4", "share_of_atoms": 0.867, "formation_energy_eV_per_atom": -2.233, "structure_is_from": "the Materials Project"}, {"formula": "Ag3AsO4", "space_group": "C2/c", "share_of_atoms": 0.133, "formation_energy_eV_per_atom": -0.757, "structure_is_by_analogy": true}], "energy_above_that_mixture_meV_per_atom": -11}, "structure": {"cell": {"a": 6.813, "c": 19.459}, "sites": [["Ag", "4a", 0, 0, 0], ["Mg", "8c", 0, 0, 0.2704], ["Mg", "8d", 0.2583, 0.25, 0.125], ["As", "4b", 0, 0, 0.5], ["As", "8d", 0.841, 0.25, 0.125], ["O", "16e", 0.0055, 0.1977, 0.1887], ["O", "16e", 0.0479, 0.2162, 0.3503], ["O", "16e", 0.0617, 0.2064, 0.5432]], "relaxed_in": "r²SCAN", "before_relaxation": {"source": "a guess, made by putting other elements into another crystal's structure, and relaxing or resizing it with learned potentials", "space_group": "I-42d", "cell": {"a": 6.817, "c": 19.418}, "sites": [["Ag", "4a", 0, 0, 0], ["Mg", "8c", 0, 0, 0.2702], ["Mg", "8d", 0.2582, 0.25, 0.125], ["As", "4b", 0, 0, 0.5], ["As", "8d", 0.8413, 0.25, 0.125], ["O", "16e", 0.0065, 0.198, 0.1888], ["O", "16e", 0.0478, 0.2171, 0.35], ["O", "16e", 0.0614, 0.2066, 0.5434]]}}, "notes_on_the_results": {"notes": ["Through its 8 O, Ag shares edges with 8 Mg and 4 As. Through its 6 O, Mg1 shares edges with 2 Ag and 2 Mg, and corners with 2 Mg (Mg–O–Mg 124°) and 6 As. Through its 6 O, Mg2 shares edges with 2 Ag, 2 Mg and 1 As, and corners with 2 Mg (Mg–O–Mg 124°) and 4 As. Through its 4 O, As1 shares corners with 8 Mg. Through its 4 O, As2 shares edges with 2 Ag and 1 Mg, and corners with 6 Mg.", "The relaxed crystal is itself among the listed phases, one built by analogy with a form of NaMg₄As₃O₁₂.", "No moments survive from a start with parallel spins.", "The band gap is indirect, from a point near k = (0.43, 0.43, 0) to Γ. The least direct gap lies at Γ. Here k is in the reciprocal axes of the conventional cell."]}, "run_times": {"relaxation_and_ground_state": ["The learned potential PET-MAD, first guess at the structure, which DFT may not use (40 atoms): 15 s on 4 vCPUs (AMD EPYC).", "r²SCAN single point, 2 runs (40 atoms): 16 s (32 k-points, spin-polarised) and 17 s (100 k-points) on 16 vCPUs (AMD EPYC).", "r²SCAN relaxation (40 atoms, 32 k-points, 5 steps): 13 s on 16 vCPUs (AMD EPYC).", "r²SCAN single point with band energies, 2 runs (40 atoms, 32 k-points): 12 s (bands at 10 k-points) and 25 s (bands at 40 k-points) on 16 vCPUs (AMD EPYC).", "Together these used 23 vCPU-minutes."]}}